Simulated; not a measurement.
{"formula": "LiInS2", "space_group": "Pna2_1", "property": "relaxed structure and ground state", "method": {"name": "HSEsol", "program": "dft", "in_general": "The crystal is relaxed with density functional theory in a plane-wave PAW code, using HSEsol, a hybrid of PBEsol with a quarter of exact exchange at short range, with spin. DFT starts from a learned potential's guess (PET-MAD or PET-OMat) where that lies near the starting structure, and from the starting structure too where the guess goes far. A few collinear magnetic orders are tried wherever a moment survives, and the relaxation keeps the starting symmetry unless such an order lowers it. All this is at 0 K, for perfectly ordered crystals, without zero-point energy, spin–orbit coupling, a Hubbard U or long-range dispersion forces. Here r²SCAN relaxes each crystal first and searches its magnetic orders. HSEsol then relaxes it again on a coarser k-mesh, and its energy is corrected to the usual mesh by the change that r²SCAN shows between the two. In HSE06, where we tested it, that leaves an error of about 2 meV per atom in an insulator, and up to 20 in a metal. Where both functionals give a crystal no moments and a gap of over 0.15 eV, and r²SCAN shows that the coarser mesh displaces its structure, that is corrected in the same way.", "caveats": ["HSEsol keeps HSE06's screening length, which HSE06's authors chose partly by its agreement with 13 solids' measured band gaps, and this crystal may have been among them."]}, "values": {"volume_Å3_per_atom": 22.26, "density_g_per_cm3": 3.47, "formation_energy_eV_per_atom": -1.075, "band_gap_eV": 3.32, "least_direct_gap_eV": 3.32, "magnetic_order": "none"}, "structure": {"cell": {"a": 6.868, "b": 8.027, "c": 6.46}, "sites": [["Li", "4a", 0.0851, 0.1239, 0], ["In", "4a", 0.081, 0.6257, 0.0023], ["S", "4a", 0.0807, 0.6279, 0.3824], ["S", "4a", 0.0831, 0.1232, 0.3754]], "relaxed_in": "HSEsol", "starting_structure": "a measured one from the Crystallography Open Database", "before_relaxation": {"space_group": "Pna2_1", "cell": {"a": 6.887, "b": 8.05, "c": 6.474}, "sites": [["Li", "4a", 0.0912, 0.1121, 0], ["In", "4a", 0.0805, 0.6256, 0.0119], ["S", "4a", 0.0802, 0.6296, 0.3923], ["S", "4a", 0.0842, 0.1263, 0.3862]]}}, "measured": ["Measured at an unlisted temperature: a = 6.887 Å, b = 8.050 Å and c = 6.474 Å (Doklady Akademii Nauk SSSR 280, 398, 1985; COD 1508502). The relaxed volume is 0.8% smaller. In the measured cell, the relaxed fractional coordinates put every atom within 0.12 Å of its measured place."], "notes_on_the_results": {"notes": ["Relaxed LiInS₂: space group Pna2_1, 16 atoms in the primitive cell, 22.26 Å³ per atom, 3.47 g/cm³", "Neighbours: Li has 4 S (3 at 2.42 and 1 at 2.43 Å) [LiS₄ tetrahedron]. In has 4 S (1 at 2.44, 2 at 2.45 and 1 at 2.46 Å) [InS₄ tetrahedron]. S1 has 2 Li at 2.42 Å and 2 In at 2.44 and 2.46 Å. S2 has 2 Li at 2.42 and 2.43 Å and 2 In at 2.45 Å. The shortest Li–In distance is 3.95 Å, In–In 3.97 Å and Li–Li 3.97 Å.", "Formation energy: −1.075 eV per atom, from bcc Li (space group Im-3m), tetragonal In (space group I4/mmm) and orthorhombic S₈ (space group Fddd).", "Magnetism: no moments.", "r²SCAN had relaxed the crystal to 22.90 Å³ per atom.", "Band gap (HSEsol): 3.32 eV, direct, at Γ. On this structure r²SCAN's gap is 2.89 eV, and direct."]}, "run_times": {"this_calculation": ["r²SCAN single point, 4 runs (16 atoms): from 7 s (3×3×3 k-mesh) to 23 s (36 k-points, spin-polarised) on 4 vCPUs, summing to 68 s.", "r²SCAN relaxation (16 atoms, 36 k-points, 4 steps): 15 s on 4 vCPUs (AMD EPYC 9R45).", "HSEsol relaxation (16 atoms, 3×3×3 k-mesh, 4 steps): 2.5 min on 16 vCPUs (AMD EPYC).", "r²SCAN single point with band energies (16 atoms, 36 k-points, bands at 66 k-points): 13 s on 16 vCPUs (AMD EPYC).", "r²SCAN single point with band energies (16 atoms, 36 k-points, bands at 4 k-points): 21 s on 4 vCPUs (Intel Xeon).", "HSEsol single point (16 atoms, 36 k-points): 76 s on 16 vCPUs (AMD EPYC).", "Together these used 71 vCPU-minutes."]}}